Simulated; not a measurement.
{"formula": "Sc4Pt3Al16", "space_group": "P4/mmm", "property": "optical response and colour of a metal", "method": {"name": "r²SCAN", "program": "dft", "known_error": "In our tests on 21 metals, its reflectance near 633 nm missed the measured one by 4 percentage points in the median, but by 19 to 28 in copper, TiN and AuAl₂, and in an earlier test by 38 in VN."}, "notes": ["The spectrum is that of independent particles, without local fields or spin–orbit coupling. The free electrons' damping isn't calculated, but taken as 0.1 eV. The transitions between bands are smeared by 0.1 eV, and their lifetimes, which would smooth peaks and dips, are left out.", "A reflectance is a flat surface's at normal incidence, and the colour is that of its mirror reflection in daylight. They and ε are means over polarisations. The film is free-standing and has that mean ε, and the sunlight is AM1.5G. The sphere is far smaller than the wavelength, and a value for a range is a mean over photon energy.", "The lowest plasmon is taken as the first energy at which ε₁ rises through zero with an ε₂ under 2, or under 5 if that zero is sharp. The strongest peak of energy loss can lie far higher. Over 8 eV ε₁ often grazes zero, so the plasmon can be many eV wide, and another zero could have counted. Its energy hasn't been tested against measurement."], "values": {"unscreened_plasma_energy_of_free_electrons_eV": 3.14, "least_unscreened_plasma_energy_over_polarisations_eV": 2.19, "polarisation_of_plasmon_and_onset": "across c", "lowest_plasmon_eV": 16.16, "interband_onset_eV": null, "reflectance_percent": {"450 nm": 55, "550 nm": 57, "633 nm": 56, "650 nm": 57}, "permittivity_at_633_nm": {"ε1": 2.4, "ε2": 26}, "interband_ε2": {"0.5 eV": 32, "0.75 eV": 32, "1 eV": 32, "1.25 eV": 32, "1.5 eV": 32, "2 eV": 25, "3 eV": 18, "5 eV": 8.9}, "colour_CIELAB": {"L*": 80, "a*": -1, "b*": 1, "C*": 2}, "sunlight_absorbed_by_an_opaque_piece_percent": 43, "daylight_through_a_10_nm_film_percent": 18, "width_of_hyperbolic_range_eV": 0.0, "absorption_of_a_small_sphere_in_water_um2_per_um3": {"400 to 700 nm": 12, "700 to 1350 nm": 3.7}, "mean_interband_ε2_from_800_to_2500_nm": 31}, "structure": {"cell": {"a": 6.032, "c": 10.938}, "sites": [["Sc", "4i", 0, 0.5, 0.1884], ["Pt", "1a", 0, 0, 0], ["Pt", "2e", 0, 0.5, 0.5], ["Al", "2g", 0, 0, 0.2238], ["Al", "2h", 0.5, 0.5, 0.1956], ["Al", "4j", 0.2858, 0.2858, 0], ["Al", "8r", 0.2545, 0.2545, 0.3727]], "relaxed_in": "r²SCAN", "starting_structure": "a calculated one from the Alexandria database"}, "ground_state": {"method": "r²SCAN", "program": "dft", "energy_above_hull_meV_per_atom": 68, "magnetic_order": "none"}, "notes_on_the_results": {"notes": ["The free electrons' plasma energy is 3.14 eV (3.5 across c and 2.2 along c). The plasmon is given for light polarised across c, where the crystal conducts best. That polarisation's ε₁ first rises through zero at 0.60 eV, but with an ε₂ of 34 that is too damped to count as a plasmon. The lowest zero that is sharp, or has little loss, is the plasmon at 16.16 eV.", "For light polarised across c, the ε₂ of the transitions between bands is already over 1 at 0.3 eV, the lowest energy that is looked at, so no onset is given. A clear window, in which it stays under 1 just above the plasmon, is looked for only where the plasmon lies under 5 eV.", "At 633 nm, depending on the polarisation, it reflects 58% across c and 52% along c, a contrast of 5 points by the unrounded values.", "The absorption of a small sphere of it in water has no strong, clear peak between 0.5 and 5 eV, but rises to 58 μm² per μm³ by 5 eV. The sphere's plasmon needs ε₁ near −3.5 and a small ε₂.", "From 2.21 eV to 2.81 eV, ε₁ is negative for one polarisation and positive for another, and that is the widest of several such stretches. But to count as hyperbolic it has to be larger in size than ε₂ in both, and no such range is 0.05 eV wide. Within that stretch it comes nearest at 2.45 eV, where ε is −3.3 + 22i across c and 3.8 + 25i along c."]}, "run_times": {"this_property": ["r²SCAN single point with independent-particle optics (23 atoms, 150 k-points, 75-point k-mesh for the optics, 227 bands, k·p interpolation between the k-points): 2.8 min on 4 vCPUs (AMD EPYC)."]}}